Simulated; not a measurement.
{"formula": "HfMn3Rh4", "space_group": "Im-3m", "property": "optical response and colour of a metal", "method": {"name": "r²SCAN", "program": "dft", "known_error": "In our tests on 21 metals, its reflectance near 633 nm missed the measured one by 4 percentage points in the median, but by 19 to 28 in copper, TiN and AuAl₂, and in an earlier test by 38 in VN."}, "notes": ["The spectrum is that of independent particles, without local fields or spin–orbit coupling. The free electrons' damping isn't calculated, but taken as 0.1 eV. The transitions between bands are smeared by 0.1 eV, and their lifetimes, which would smooth peaks and dips, are left out.", "A reflectance is a flat surface's at normal incidence, and the colour is that of its mirror reflection in daylight. They and ε are means over polarisations. The film is free-standing and has that mean ε, and the sunlight is AM1.5G. The sphere is far smaller than the wavelength, and a value for a range is a mean over photon energy.", "These are the figures of the magnetic order that is given, and can change much with that order. The plasma energy and colour can be far off if the moments are false.", "The lowest plasmon is taken as the first energy at which ε₁ rises through zero with an ε₂ under 2, or under 5 if that zero is sharp. The strongest peak of energy loss can lie far higher. Over 8 eV ε₁ often grazes zero, so the plasmon can be many eV wide, and another zero could have counted. Its energy hasn't been tested against measurement.", "The remaining notes are on the crystal's structure and ground state.", "r²SCAN can give a metal moments that are too large, or that the real one lacks, and can choose the wrong order.", "r²SCAN's large moments on Mn made several metals' volumes over 5% too large in our tests."], "caution": "The crystal's structure or ground state is in some doubt; see the notes after the results.", "values": {"unscreened_plasma_energy_of_free_electrons_eV": 4.33, "lowest_plasmon_eV": 22.42, "interband_onset_eV": null, "reflectance_percent": {"450 nm": 47, "550 nm": 47, "633 nm": 52, "650 nm": 53}, "permittivity_at_633_nm": {"ε1": -0.36, "ε2": 17}, "interband_ε2": {"0.5 eV": 33, "0.75 eV": 17, "1 eV": 19, "1.25 eV": 42, "1.5 eV": 31, "2 eV": 16, "3 eV": 16, "5 eV": 12}, "plasmonic_quality_−ε1/ε2_at_633_nm": 0.02, "colour_CIELAB": {"L*": 75, "a*": 2, "b*": 0, "C*": 2}, "sunlight_absorbed_by_an_opaque_piece_percent": 44, "daylight_through_a_10_nm_film_percent": 27, "absorption_of_a_small_sphere_in_water_um2_per_um3": {"400 to 700 nm": 14, "700 to 1350 nm": 4.4}, "mean_interband_ε2_from_800_to_2500_nm": 27}, "structure": {"cell": {"a": 6.187}, "sites": [["Hf", "2a", 0, 0, 0], ["Mn", "6b", 0, 0.5, 0.5], ["Rh", "8c", 0.25, 0.25, 0.25]], "relaxed_in": "r²SCAN", "starting_structure": "a calculated one from the Alexandria database"}, "ground_state": {"method": "r²SCAN", "program": "dft", "energy_above_hull_meV_per_atom": 9, "magnetic_order": "ferromagnetic"}, "notes_on_the_results": {"notes": ["The mean ε₁ first rises through zero at 0.86 eV, but with an ε₂ of 19 that is too damped to count as a plasmon. The lowest zero that is sharp, or has little loss, is the plasmon at 22.42 eV.", "Up to 8 eV, the mean ε₂ of the transitions between bands has local peaks of 45 at 1.3 eV and 16 at 4.2 eV. It is already over 1 at 0.3 eV, the lowest energy that is looked at, so no onset is given. A clear window, in which it stays under 1 just above the plasmon, is looked for only where the plasmon lies under 5 eV.", "The absorption of a small sphere of it in water has no strong, clear peak between 0.5 and 5 eV, but rises to 46 μm² per μm³ by 5 eV. The sphere's plasmon needs ε₁ near −3.5 and a small ε₂.", "The remaining notes are on the crystal's structure and ground state.", "The crystal lies 9 meV per atom above another structure of this formula, one from our own calculations in space group Cmmm."]}, "run_times": {"this_property": ["r²SCAN single point with independent-particle optics (8 atoms, 9×9×9 k-mesh, 155 bands, k·p interpolation between the k-points, spin-polarised): 2.0 min on 4 vCPUs (AMD EPYC)."]}}